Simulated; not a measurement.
{"property": "core-level binding energies and their shifts (XPS)", "surface": "bare Si(111), with adatoms and rest atoms (2×2)", "species": "The face's own top atoms, with nothing added.", "structure_from": "r²SCAN+rVV10 in our DFT code relaxed it.", "series": ["Core levels of Si(111), changing how the surface is ended"], "slab": "The slab was cut from the bulk crystal, with 3 bilayers, adatoms on T4 sites and an H-capped back. The lowest bilayer and its H are held. Here its cell has 75 Si and 12 H in all, on 1.54 nm². The (2×2) pattern is a model of the real face's larger 7×7 reconstruction.", "definition": "A binding energy is the energy that takes one electron out of that atom's core shell, with the other electrons relaxed and the nuclei held, as in the main line of an X-ray photoelectron spectrum (XPS). It counts from the clean face's vacuum level, with the substrate's own lines held where they are on the clean face, as spectra are aligned in practice. A measured spectrum counts from the sample's Fermi level, and so lies several eV lower, so it's the distances between the lines here, the substrate's included, that compare with one. A shift is this line less the other, so that a positive one is a higher binding energy. Its initial-state part is the change in the depth of the shell's Kohn–Sham level without a hole, and its final-state part is the rest, which is negative where the hole is better screened. Satellites, multiplets and vibrations are left out.", "method": "Plane-wave PAW DFT in VASP 6.6.1, in r²SCAN, HSE06 and PBEsol, all on that one structure, with a cutoff of 450 eV, real-space projectors, Gaussian smearing of 0.05 eV, a shifted 2×2 mesh, and the Coulomb kernel cut off across the vacuum. The PAW files are Si_GW and H. Each energy is the difference of two self-consistent total energies, with and without the hole (ΔSCF). The hole is spherical and has no spin, and the rest of the core is frozen. The runs have no spin. The electron leaves the slab. Our own classical correction turns the thin slab, with a hole in every cell, into a thick solid with one hole. It treats the hole as a charge in a layered dielectric (after Komsa and Pasquarello, Phys. Rev. Lett. 110, 095505, 2013), whose permittivity is the slab's own answer to a field in r²SCAN. With a hole the bands' fillings are held, with few or no empty bands, so VASP's warnings of too few bands and of their order are expected. The energy is minimised until a step gains under 3 meV, or for at most 16 steps (twice, if those still gain over 30), in PBEsol from the ground state's orbitals, and then in each other functional from the last one's. That aims at the state which grows out of the ground state, though where the hole pulls an empty level down, electrons can drift into it. HSE06 took one point of that mesh, plus r²SCAN's change from there to the whole mesh. Charges are Bader's, from critic2, and count the hole's own. They're only a rough guide to a shift, since a hole makes its atom's basin swell, and the border between two atoms of one element moves easily. A bond here is a distance within about 0.4 Å of the sum of two covalent radii.", "scale": "The calculation gives only differences, so each functional is made to match one measured line of each element, which no shift depends on: Si 2p3/2 at 107.1 eV in SiH4 gas (our estimate from the 107.3 eV that Ozaki et al., 2016 give for Si 2p, which we take for the doublet's centre).", "known_errors": "Our lab check was on bare and ended faces of Si, Ge, diamond and SiC, small organic molecules on Si and Ge, and bare III–V faces. r²SCAN missed 31 measured shifts between two lines of one element in one sample by 0.12 eV on average, or 25% of their mean size (HSE06 by 0.12 eV and PBEsol by 0.14 eV), and by 0.6 at most, and had the right sign in 24 of the 25 of 0.2 eV or more. It missed 6 distances between lines of unlike elements by 0.17 eV on average, or 0.06% (HSE06 by 0.16 eV and PBEsol by 0.24 eV), and by 0.3 at most. In a change of those from one species or surface to another it missed by 0.23 eV, or 25% of the changes' mean size. That met our own marks. On the molecules by which we chose the PAW files, r²SCAN's shifts differed on average from those of all-electron PySCF, whose whole core relaxes, by 0.18 eV for Si (7%; 6 molecules; 0.11 eV in the final-state part alone). In tests on a few insulators and semiconductors, a line moved by 0.03 eV on average and 0.16 at most with the holes twice as far apart, at the same coverage (21 holes, in PBEsol); by 0.03 eV on average and 0.10 at most with a thicker slab (9 holes, in PBEsol); by 0.01 eV on average and 0.08 at most with a finer k-mesh (15 holes, in PBEsol); by 0.03 eV on average and 0.13 at most with a cutoff of 600 eV and exact projectors (9 holes, in r²SCAN). A line also depends on its structure: bonds 0.02 Å shorter moved one molecule's Hf 4f by 0.22 eV.", "substrate": {"about": "Its own lines are of a hole on one atom near the clean slab's middle, which is only 4 Å under its outermost atoms, moved by their initial-state shifts to the mean of that element's atoms there.", "binding_energy_eV": {"Si 2p3/2": {"r²SCAN": 104.08, "HSE06": 104.1, "PBEsol": 104.23}}, "electronic_permittivity_in_the_slab's_middle_in_r²SCAN": 15.2}, "lines": [{"line": "Si 2p3/2", "atom": "Si1", "which_is": "Si bonded to 4 Si", "atoms_like_it_with_itself": 3, "bond_lengths_ang": {"Si": [2.4, 2.47, 2.47, 2.47]}, "height_over_the_clean_face's_outermost_heavy_atom_ang": 0.0, "binding_energy_eV": {"r²SCAN": 104.58, "HSE06": 104.71, "PBEsol": 104.69}, "shifts": [{"from": "the substrate's own line", "eV": {"r²SCAN": 0.51, "HSE06": 0.6, "PBEsol": 0.46}, "initial-state_part_in_r²SCAN_eV": 0.74, "final-state_part_in_r²SCAN_eV": -0.23}], "in_r²SCAN": {"bader_charge_without_and_with_the_hole_e": [0.11, -0.67], "correction_for_the_hole's_images_already_included_eV": 1.67}}, {"line": "Si 2p3/2", "atom": "Si2", "which_is": "Si bonded to 3 Si", "atoms_like_it_with_itself": 3, "bond_lengths_ang": {"Si": [2.35, 2.35, 2.35]}, "height_over_the_clean_face's_outermost_heavy_atom_ang": -0.7, "binding_energy_eV": {"r²SCAN": 103.16, "HSE06": 103.2, "PBEsol": 103.42}, "shifts": [{"from": "the substrate's own line", "eV": {"r²SCAN": -0.92, "HSE06": -0.91, "PBEsol": -0.8}, "initial-state_part_in_r²SCAN_eV": -0.95, "final-state_part_in_r²SCAN_eV": 0.03}], "in_r²SCAN": {"bader_charge_without_and_with_the_hole_e": [0.3, -1.09], "correction_for_the_hole's_images_already_included_eV": 1.7}}, {"line": "Si 2p3/2", "atom": "Si3", "which_is": "Si bonded to 4 Si", "atoms_like_it_with_itself": 9, "bond_lengths_ang": {"Si": [2.39, 2.4, 2.4, 2.47]}, "height_over_the_clean_face's_outermost_heavy_atom_ang": -1.3, "binding_energy_eV": {"r²SCAN": 104.15, "HSE06": 104.23, "PBEsol": 104.29}, "shifts": [{"from": "the substrate's own line", "eV": {"r²SCAN": 0.07, "HSE06": 0.12, "PBEsol": 0.07}, "initial-state_part_in_r²SCAN_eV": 0.27, "final-state_part_in_r²SCAN_eV": -0.2}], "in_r²SCAN": {"bader_charge_without_and_with_the_hole_e": [-0.15, -1.21], "correction_for_the_hole's_images_already_included_eV": 1.69}}, {"line": "Si 2p3/2", "atom": "Si4", "which_is": "Si bonded to 4 Si", "atoms_like_it_with_itself": 9, "bond_lengths_ang": {"Si": [2.35, 2.4, 2.4, 2.41]}, "height_over_the_clean_face's_outermost_heavy_atom_ang": -1.8, "binding_energy_eV": {"r²SCAN": 104.14, "HSE06": 104.19, "PBEsol": 104.29}, "shifts": [{"from": "the substrate's own line", "eV": {"r²SCAN": 0.06, "HSE06": 0.09, "PBEsol": 0.07}, "initial-state_part_in_r²SCAN_eV": 0.07, "final-state_part_in_r²SCAN_eV": -0.01}], "in_r²SCAN": {"bader_charge_without_and_with_the_hole_e": [0.09, -1.25], "correction_for_the_hole's_images_already_included_eV": 1.69}}], "agreement_of_the_functionals": {"shifts_whose_sign_they_agree_on": 2, "shifts_whose_sign_they_disagree_on": 0, "other_shifts_within_0.1_eV_of_zero_in_one_or_more": 2, "their_mean_span": "0.09 eV, or 22% of the shifts' mean size"}, "structure": {"about": "In Å, with z along the outward normal. The atoms with lines are numbered, and the slab's nearest atoms follow.", "cell_ang": [[13.315, 0.0, 0.0], [-6.657, 11.531, 0.0], [0.0, 0.0, 20.0]], "atoms": ["Si1 0.00 0.00 0.00", "Si2 -2.22 -3.84 -0.70", "Si3 1.06 -9.52 -1.28", "Si4 -0.14 -3.84 -1.81", "Si -3.26 -5.64 -1.81", "Si -3.26 -2.04 -1.81", "Si 0.00 -7.68 -2.40", "Si -0.14 -11.53 -1.81", "Si 0.00 0.00 -2.40", "Si 3.40 -9.49 -1.81", "Si 1.06 -5.86 -1.28", "Si 1.05 -1.83 -1.28", "Si 0.01 -3.85 -4.21", "Si 1.06 1.83 -1.28", "Si -2.11 0.00 -1.28", "Si 0.00 -7.69 0.00"]}, "run_times": ["the ground state of a slab in VASP, in PBEsol and then r²SCAN, with its answer to a field (87 atoms): 730 s on 16 vCPUs (Intel Xeon).", "the ground state of a slab in VASP, in PBEsol and then r²SCAN and then HSE06 (87 atoms): 741 s on 16 vCPUs (Intel Xeon).", "a core hole of a slab in VASP, in PBEsol and then r²SCAN, 5 runs (87 atoms): 262 to 452 s each on 16 vCPUs (AMD EPYC, Intel Xeon).", "a core hole of a slab in VASP, in PBEsol and then r²SCAN and then HSE06, 5 runs (87 atoms): 490 to 731 s each on 16 vCPUs (AMD EPYC, Intel Xeon)."]}